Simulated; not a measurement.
{"formula": "BaTiO3", "space_group": "P4mm", "property": "point defect", "of": {"defect": "O vacancy", "site": ["O", "1b", 0.5, 0.5, 0.0391]}, "method": {"name": "r²SCAN supercell at one k-point, searched from several starting structures in PBEsol, corrected for its size, and set against HSE06's band edges, with the energies of the states that are stable or nearly so from a larger supercell of 130 atoms", "program": "VASP 6.6.1, with our DFT code for the band edges and the permittivity, and pydefect 0.10.1 for the correction", "known_error": "Seven anion vacancies' levels were 0.6 eV from measured ones on average; formation energies were 0.5 eV off for Schottky and Frenkel pairs, nearly all in halides, and a like calculation of neutral oxygen vacancies was 0.8 eV off; those tests had no larger supercell."}, "notes": ["An element's sites are numbered in the order in which the structure lists them. In such a compound of Ti, HSE06's gap may be too wide as well as too narrow, and the levels' depths err with it. The edges' error also passes into the formation energies of charged states, and of those with a shallow or localised carrier.", "The remaining notes are on the crystal's structure and ground state.", "The gap in r²SCAN is typically 20 to 30% too narrow, by our tests."], "caution": "Some of these results are doubtful; see the notes after them.", "structure": {"cell": {"a": 3.972, "c": 4.113}, "sites": [["Ba", "1a", 0, 0, 0], ["Ti", "1b", 0.5, 0.5, 0.4819], ["O", "1b", 0.5, 0.5, 0.0391], ["O", "2c", 0.5, 0, 0.5222]], "relaxed_in": "r²SCAN", "starting_structure": "a measured one from the Crystallography Open Database"}, "values": {"host_band_gap_eV": 3.31, "stable_charges": [2, 1, 0], "further_charges_may_be_stable": true, "transition_levels": [{"charges": "+2/+1", "above_valence_band_eV": 3.11, "below_conduction_band_eV": 0.2, "kind": "electron localised at the defect"}, {"charges": "+1/0", "above_valence_band_eV": null, "below_conduction_band_eV": null}], "formation_energy_with_fermi_level_at_valence_band_top_eV": {"+2": -6.02, "+1": -2.92, "0": null}, "formation_energy_with_fermi_level_in_mid_gap_eV": -2.71, "growth_for_these_energies": {"favours_the_defect": "most", "chemical_potentials_from_elements_at_0_K_eV": {"O": -5.39}, "in_equilibrium_with": ["solid Ti₂O from the Materials Project", "solid Ba₂TiO₄ from the Materials Project"]}, "opposite_growth": {"chemical_potentials_from_elements_at_0_K_eV": {"O": -1.1}, "in_equilibrium_with": ["O₂ gas at 1000 K and 1 bar"], "adds_to_formation_energy_eV": 4.29}, "unpaired_electrons": {"+2": 0, "+1": 1}, "capture_of_a_carrier": {"charge_before": 1, "captures": "hole", "zero_phonon_line_eV": 3.11, "relaxation_energy_eV": 0.63, "mean_phonon_energy_meV": 81, "huang_rhys_factor": 7.8, "classical_barrier_to_nonradiative_capture_eV": 2.45, "emission_peak_if_radiative_eV": 2.48, "emission_width_at_300_K_eV": 0.55}}, "ground_state": {"method": "r²SCAN", "program": "our DFT code", "energy_above_hull_meV_per_atom": 0, "magnetic_order": "none"}, "notes_on_the_results": {"notes": ["By its imaginary polar vibration the perfect crystal would distort at 0 K, and these numbers are for the undistorted form.", "Charges from +2 to 0 were calculated, in a supercell of 60 atoms whose images lie 9.8 Å apart. There, at one mean-value k-point, away from Γ, VASP relaxed ten defect structures with PBEsol, and then, with r²SCAN, the best at each charge that the defect held. A relaxation stops, often at its first step in the second functional, once it is predicted to gain under 4 meV more in the first or 8 meV in the second, and that gain is counted. One that runs out of steps may have up to 50 meV left. The size correction (after Kumagai and Oba) uses a static permittivity taken as 21 to over 200 by axis. In our DFT code's perturbation theory with r²SCAN a polar vibration is imaginary, at 129i cm⁻¹, so the crystal has no static permittivity of its own, and that vibration is taken as real and very soft. Each of two sites of O had its own search through the charges. The numbers here are for the site O1, on which the defect costs least in r²SCAN, to within 0.1 eV, in mid-gap.", "Aligned by the mean electrostatic potential, HSE06's valence-band top lies 0.71 eV below r²SCAN's, and its conduction-band bottom 0.42 eV above r²SCAN's, whose gap is 2.18 eV with the supercell's settings. Unless it is said below, a deep level stays put while those edges move, so its depth changes by that edge's shift.", "With r²SCAN, VASP also relaxed the states that are stable or nearly so in a larger supercell, of 130 atoms whose images lie 12.6 Å apart, and corrected them likewise. That changed their energies by +0.01 eV at +2 and −0.08 eV at +1 with the electron trapped. The results include those changes, while the structures, the relaxation that follows a capture and any other state's energy are the first cell's. Counting from the valence-band top, the first cell alone gave (+2/+1) at 3.19 eV; (+1/0) not settled.", "At the level (+2/+1) the electron is localised on a single Ti (one with 6 O neighbours). Its energy is taken from the orbital that it fills, in the distorted cell with that orbital empty, since r²SCAN would spread it out, and moves with the conduction-band bottom from r²SCAN to HSE06. The level (+1/0) isn't given: a further electron may well be held like the one before it, but this method can't show how deeply. It isn't known whether the defect can turn negative.", "At a charge of +2, its nearest Ti (at first 1.82 Å away) moves about 0.4 Å outwards. At a charge of +1 the defect has the localised electron. 61% of its orbital is on one Ti, with 8% on another Ti nearby. The first Ti's 6 bonds to O, of 1.93 to 2.11 Å, change by between −0.02 and +0.08 Å.", "At a charge of +1 the defect can capture a hole from the valence-band top, which frees 3.11 eV. The atoms then move, by 1.1 amu^½ Å in mass-weighted distance, and give 0.63 eV to phonons, so the emission peaks at 2.48 eV. Of that relaxation, 0.37 eV is the correction for the cell's size, mostly for the ions' polarisation beyond it. The motion and its forces are only those within the cell. By the forces that set off that motion, the phonons' mean energy is 81 meV, and so the Huang–Rhys factor is 7.8. That makes the band 0.53 eV wide at half its height in the cold, and 0.55 eV at 300 K. The two states' parabolas cross 2.5 eV up, which is the classical barrier to capture without light. Any error in HSE06's gap passes into these energies. Stiff modes rule the phonons' mean energy, so the Huang–Rhys factor is a lower bound. The hole is taken from its band's edge, though by this method it first traps itself in this crystal, by perhaps 0.20 eV, which would lower the zero-phonon line by as much. In our tests in GaN, this method's emission peaks were 0.15 to 0.9 eV too low.", "The levels on the other site are only for information, and are from r²SCAN's energies in the first supercell, counted from HSE06's valence-band top. On O2 it costs 0.14 eV more in mid-gap, and has (+2/+1) shallow, under 0.01 eV from the conduction-band bottom by a hydrogen-like model; (+1/0) shallow, under 0.01 eV from the conduction-band bottom by a hydrogen-like model.", "These numbers aren't settled, and are only for information. With the Fermi level at the valence-band top, the formation energy came out at 0.40 eV or less at a charge of 0. A bound isn't a run's energy, but that of the next charge with a weakly bound carrier added.", "O₂ is taken as no richer than at 1000 K and 1 bar, and all else is at 0 K. With the Fermi level less than 3.01 eV above the valence-band top its energy is below zero, so it would form until it had pushed the Fermi level back.", "Another form of this crystal is 2 meV per atom lower, so this one may be unstable to a distortion that this supercell can't hold."]}, "run_times": {"this_property": ["Our DFT code, r²SCAN single point (5 atoms, 128 k-points): 5 s on 4 vCPUs (AMD EPYC).", "Our DFT code, HSE06 single point (5 atoms, 128 k-points): 11 s on 16 vCPUs (AMD EPYC).", "Our DFT code, r²SCAN single point with band energies (5 atoms, 250 k-points, bands at 4 k-points): 5 s on 4 vCPUs (AMD EPYC).", "Our DFT code, r²SCAN DFPT Γ-point phonons, permittivity and Born charges with their ground state (5 atoms, 250 k-points, further k-points of its own for the field's response): 31 s on 4 vCPUs (Intel Xeon).", "pydefect, finite-size charge corrections, 19 runs: 2 to 5 s each on 4 vCPUs (AMD EPYC), summing to 63 s.", "Its runs, timed or not, include those on the perfect crystal, and any on an element, but not those behind its hull of competing phases."]}}